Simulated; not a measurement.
{"material": "amorphous Ti₅₂Ga₄₈ oxide", "nominal_atomic_percent": {"Ga": 17.39, "O": 63.77, "Ti": 18.84}, "how_its_cells_were_made": "The learned potential PET-MAD-S 1.6 cooled 6 melts of about 101 atoms (starting temperature 3000 to 3500 K) at 65 to 76 K/ps, with its pressure corrected to DFT's, to 45% of their starting temperature, and then to 300 K in a few ps. VASP, in r²SCAN+rVV10 without spin, then relaxed each glass's atoms and volume at 0 K. Springs kept the hot anions from pairing. So fast a quench leaves more disorder than a real glass has, and the composition may really crystallise or unmix.", "cell": "Number 5 of 6. One cell's values scatter about the glass's.", "atoms_in_the_cell": {"Ga": 18, "O": 65, "Ti": 19}, "structure": {"method": "A learned potential's quench, last relaxed in r²SCAN+rVV10 by our DFT code.", "cubic_cell_side_angstrom": 10.718, "positions_angstrom": {"Ga": [[0.72, 8.5, 6.71], [8.05, 4.25, 3.4], [4.93, 4.69, 8.26], [5.35, 4.62, 2.03], [3.22, 7.37, 8.87], [10.64, 9.69, 9.74], [3.94, 8.29, 6.11], [1.51, 0.84, 7.82], [9.93, 3.42, 8.13], [6.92, 2.06, 9.08], [5.35, 5.68, 5.29], [7.66, 9.4, 0.32], [0.97, 1.95, 10.44], [8.43, 6.39, 0.95], [9.94, 6.83, 8.87], [5.1, 9.92, 9.23], [1.24, 5.57, 7.02], [4.02, 7.69, 1.41]], "O": [[8.96, 10.13, 10.06], [1.46, 6.8, 3.09], [1.71, 3.93, 6.43], [10.58, 5.17, 8.28], [9.03, 1.13, 4.5], [0.1, 9.52, 4.97], [2.35, 9.22, 6.04], [7.16, 9.45, 3.57], [3.77, 6.85, 10.51], [9.8, 10.47, 2.57], [8.66, 2.79, 2.47], [7.78, 6.32, 7.38], [3.37, 9.33, 9.64], [0.59, 6.65, 5.6], [8.38, 7.0, 9.85], [5.15, 0.81, 3.09], [0.4, 2.08, 8.68], [5.93, 2.88, 2.47], [2.94, 10.02, 3.57], [1.35, 5.6, 0.53], [2.32, 3.15, 10.51], [1.69, 7.19, 7.85], [3.19, 5.15, 8.83], [6.99, 2.53, 0.3], [1.98, 4.22, 3.76], [7.54, 7.93, 1.48], [4.53, 9.52, 1.39], [6.29, 1.17, 5.27], [8.59, 2.98, 9.28], [9.36, 3.06, 6.46], [9.13, 4.77, 0.57], [2.22, 8.52, 1.28], [1.17, 0.08, 10.71], [1.67, 1.13, 6.05], [6.3, 8.73, 9.91], [5.96, 5.76, 9.32], [9.76, 7.91, 7.35], [5.13, 7.79, 2.99], [8.95, 7.81, 4.35], [7.08, 5.51, 2.34], [0.98, 1.53, 3.73], [5.28, 2.95, 8.79], [4.58, 7.6, 7.69], [7.11, 0.08, 1.39], [9.58, 5.08, 3.97], [7.16, 3.43, 4.79], [9.95, 7.01, 1.97], [8.24, 9.84, 5.9], [3.71, 5.84, 1.95], [0.67, 9.95, 8.06], [5.0, 10.48, 7.54], [7.41, 1.22, 7.45], [4.55, 3.99, 0.45], [6.87, 8.62, 7.33], [4.79, 4.62, 3.86], [10.38, 2.12, 0.95], [5.11, 9.4, 5.2], [5.64, 0.82, 9.97], [3.7, 2.38, 4.85], [2.99, 1.25, 8.8], [3.67, 6.64, 5.17], [0.22, 7.87, 10.15], [3.77, 1.11, 0.77], [6.74, 6.84, 4.99], [5.3, 4.47, 6.56]], "Ti": [[3.95, 2.21, 9.92], [8.09, 7.72, 6.3], [5.87, 1.26, 1.28], [6.4, 10.42, 6.48], [5.42, 2.46, 4.23], [3.04, 4.99, 10.71], [10.06, 1.47, 2.83], [8.05, 2.07, 5.8], [8.97, 9.86, 4.24], [0.87, 7.17, 1.15], [8.76, 3.08, 0.53], [6.77, 7.18, 8.74], [10.41, 6.62, 3.96], [6.95, 7.72, 3.28], [1.62, 10.5, 4.72], [1.99, 2.83, 5.02], [4.76, 9.81, 3.38], [2.88, 5.73, 3.66], [2.89, 10.14, 0.49]]}}, "density": {"method": "The volume that VASP's r²SCAN+rVV10 gave after the learned potential's quench.", "known_error": "It was 4% from the measured density (root mean square) in 45 oxide glasses and dense films.", "g_per_cm3": 4.32}, "thermal_conductivity": {"method": "Calculated by the harmonic theory of Allen and Feldman, in r²SCAN+rVV10 without spin, by our plane-wave PAW DFT code. That relaxed the cell's atoms again at its volume, to 0.003 eV/Å, and found its force constants by perturbation theory, at 500 eV and Γ. They were interpolated to 4×4×4 wavevectors, with the long-ranged forces of the Born charges. A mode's diffusivity sums its couplings to the others by the heat flux, and we gave that sum's delta function a Gaussian's standard deviation of 1.1 meV, which is four spacings of the lower half of the modes. The modes have Bose–Einstein statistics, and the structure is frozen at every temperature. Anharmonicity, the long free paths of sound waves, any electrons' heat and a film's interfaces are left out.", "known_error": "It usually reads low, and it failed its check on films. For about 55 bulk oxide glasses at room temperature, it gave a median 0.8 of the measured value, and 0.65 to 1.1 for eight in ten. About a quarter of those were measured as diffusivities, which we multiplied by our own heat capacities. For 19 oxide and nitride films the median was 0.8 too, but that range was 0.5 to 1.6, and it predicted the changes between one laboratory's films no better than assuming none. In–Zn and In–Ga–Zn oxides read 0.45 to 0.75, and no oxide of Hf or Zr could be checked. Other temperatures are nearly unchecked, and the cold values can be much lower still, as Si₃N₄'s was at 100 K.", "at_300_k_w_per_m_k": 0.961, "along_x_y_and_z_at_300_k_w_per_m_k": [0.904, 1.02, 0.964], "by_temperature_w_per_m_k": {"100 K": 0.481, "150 K": 0.669, "200 K": 0.8, "250 K": 0.894, "300 K": 0.961, "400 K": 1.05, "500 K": 1.1, "600 K": 1.13}}, "dielectric_response": {"method": "Perturbation theory in r²SCAN+rVV10 by our DFT code, on a shifted 2×2×2 mesh, with the ions' part from the harmonic modes at Γ. One soft mode can dominate that part in a cell.", "known_error": "These weren't themselves checked against measurements. In 356 oxide cells both constants were a median 2% above those of a method in VASP, whose static constant erred by about 25% against measured oxides. That one was 1.6 to 1.8 times too high for five of nine films with much La or Zr, and only 0.4 to 0.6 of the four highest measured constants, those of Nb₂O₅, SrTa₂O₆, LaLuO₃ and a bismuth borate.", "electronic_dielectric_constant": 4.34, "static_dielectric_constant": 17.9, "mean_born_charges_e": {"Ga": 3.22, "O": -2.27, "Ti": 4.72}}, "run_times": ["r²SCAN+rVV10 relaxation, perturbation theory with a field and Allen–Feldman sums in our DFT code (102 atoms): 578 s on 16 vCPUs (AMD EPYC)."]}